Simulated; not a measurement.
{"formula": "FeGa2Al6", "space_group": "P-62m", "property": "magnetic ground state among collinear orders", "method": {"name": "r²SCAN", "program": "dft", "known_error": "On metals of V to Ni other than oxides and halides in our tests, it told rightly whether a magnet has a net moment or is an antiferromagnet in 82 of 96, made strong magnets' net moments 14% too large on average, and gave moments to 13 of 22 that have no magnetic order. Its competing phases and elements may have used one too. Put on one zero, their energies agreed within 0.13 meV per atom in nine of ten, but about one magnetic run in fifty ended in another state."}, "notes": ["The moments are spins alone, and a site's is that within a sphere whose radius is about 0.4 of its atom's shortest bond.", "r²SCAN puts the magnetic metals Cr, Fe and Co too low in energy beside many of their compounds, so one that has been made can seem unstable, most of all where that element is among its competing phases.", "r²SCAN can give a metal moments that are too large, or that the real one lacks, and can choose the wrong order."], "caution": "Some of these results are doubtful; see the notes after them.", "structure": {"cell": {"a": 6.999, "c": 3.274}, "sites": [["Fe", "1a", 0, 0, 0], ["Ga", "2d", "1/3", "2/3", 0.5], ["Al", "3f", 0.362, 0, 0], ["Al", "3g", 0.7439, 0, 0.5]], "relaxed_in": "r²SCAN", "starting_structure": "a calculated one from the Alexandria database"}, "values": {"magnetic_order": "antiferromagnetic", "kind_of_order_is_decided_in_this_method": true, "net_moment_μB_per_formula_unit": 0.0, "site_moments_μB": {"Fe": [0.93, -0.93]}, "list_of_orders": [{"order": "the ground state's order (spins opposed in none of the Fe–Fe pairs at 3.26 Å and 2/3 at 7.01 Å)", "energy_meV_per_magnetic_atom": -15.1}, {"order": "parallel spins", "energy_meV_per_magnetic_atom": 0}, {"order": "spins opposed in half of the Fe–Fe pairs at 3.26 Å and 2/3 at 7.01 Å", "energy_meV_per_magnetic_atom": 41}, {"order": "spins opposed in half of the Fe–Fe pairs at 3.26 Å and none at 7.01 Å", "energy_meV_per_magnetic_atom": 52}, {"order": "spins opposed in all of the Fe–Fe pairs at 3.26 Å and 2/3 at 7.01 Å (0.7 μB on Fe)", "energy_meV_per_magnetic_atom": 83}]}, "ground_state": {"method": "r²SCAN", "program": "dft", "energy_above_hull_meV_per_atom": 57}, "notes_on_the_results": {"notes": ["By their coarse meshes of k-points, the list's energies can be several meV off.", "Spins are parallel out to 6.55 Å, and opposed in 2/3 of the Fe–Fe pairs at 7.00 Å and in 2/3 at 7.73 Å. The spins form alternating (100) layers, 6.1 Å apart.", "This is the lowest state found from 11 collinear starts. The list's distances and energies, per Fe, are from rougher runs with fewer k-points, on the structure relaxed from parallel spins. With the two compared states relaxed and with the full k-points, this state lies 18.3 meV per Fe below parallel spins. The list leaves out further states, from +87 up."]}}